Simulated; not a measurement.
{"formula": "Ni6Pd2N", "space_group": "Fm-3m", "property": "magnetocrystalline anisotropy and orbital moments", "method": {"name": "r²SCAN with spin–orbit coupling, by second variation with a local stand-in for r²SCAN's exchange–correlation kernel in the spins' response", "program": "dft", "known_error": "We haven't tested its orbital moments against measurements."}, "notes": ["Orbital moments are means over a site's atoms, within atomic spheres, in second variation, and positive where parallel to the atom's spin.", "The finest k-mesh has 343 points, with 66 empty bands and a smearing of 0.1 eV.", "The remaining notes are on the crystal's structure and ground state.", "r²SCAN can give a metal moments that are too large, or that the real one lacks, and can choose the wrong order."], "values": {"anisotropy_constant_MJ_per_m3": null, "spin_magnetisation_T": 0.49, "orbital_moments_μB": {"spins along a": {"Ni": 0.044, "Pd": 0.024, "N": 0.004}}}, "structure": {"cell": {"a": 7.365}, "sites": [["Ni", "24e", 0.2573, 0, 0], ["Pd", "8c", 0.25, 0.25, 0.25], ["N", "4a", 0, 0, 0]], "relaxed_in": "r²SCAN", "starting_structure": "a calculated one from the Alexandria database"}, "ground_state": {"method": "r²SCAN", "program": "dft", "energy_above_hull_meV_per_atom": 61, "magnetic_order": "ferromagnetic"}, "notes_on_the_results": {"notes": ["Spin–orbit coupling is added to the collinear state by second variation. In r²SCAN the spin moments within atomic spheres are Ni 0.61, Pd 0.32, N 0.04 μB.", "The crystal and its order are cubic, so to second order in the coupling no direction is favoured. The fourth-order constant that is left isn't calculated. In a metal it is usually some hundredths of a MJ/m³, but can be much more where an atom has a large orbital moment."]}, "run_times": {"this_property": ["r²SCAN single point with force-theorem magnetic anisotropy (9 atoms, 7×7×7 k-mesh, spin-polarised): 33 s on 4 vCPUs (AMD EPYC)."]}}